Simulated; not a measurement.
{"formula": "YCuIn4", "space_group": "Cmcm", "property": "orbital make-up of the electronic states", "method": {"name": "r²SCAN, with Löwdin's projections of the states", "program": "our DFT code", "known_error": "In our tests on 61 crystals, our DFT code and VASP agreed within 0.05 eV on a centre and 1 point on a share nine times in ten, but another choice of orbitals often changes a share by 10 to 60% of itself, and typically moves a centre by 0.1 eV, or by 0.3 for an early metal's d and 0.7 for a metal's p."}, "notes": ["Our DFT code projects the states on free atoms' orbitals, made orthogonal by Löwdin's method, and our own script averages over energy, so counts and shares are approximate.", "A shell's centre is the mean energy of the middle 80% of its filled states, over all its element's atoms, and its marks are the means around their 10% and 90% points. Its count includes its share of the bonds, so a formally empty shell has one too.", "Energies are from the Fermi level, and states are counted down to −12 eV, or −17 for Y 4d, In 5s and In 5p. A shell may have gaps between its marks, so its centre is a mean and needn't be a level. Weight in a distant band can pull a mark far out, and the centre too.", "Densities of states are of both spins, and are converged to about 5%, except beside narrow peaks and in dips. Those at the Fermi level are averaged over about 0.1 eV, so beside a steep edge they take in its tail.", "The rest of the states lies in shells that aren't named, such as most elements' outer s, or in no orbital, as between the atoms. Most metals' empty p shells aren't projected on, so their neighbours' counts and shares take in part of that weight.", "The d shell of Y is wide enough to take in part of the neighbours' states, so its weight in the filled states and at the Fermi level can be too high.", "These states are calculated without spin–orbit coupling, which would split In 5p."], "structure": {"cell": {"a": 4.385, "b": 16.758, "c": 7.35}, "sites": [["Y", "4c", 0, 0.3828, 0.25], ["Cu", "4c", 0, 0.7291, 0.25], ["In", "4a", 0, 0, 0], ["In", "4c", 0, 0.5716, 0.25], ["In", "8f", 0, 0.1845, 0.0469]], "relaxed_in": "r²SCAN", "starting_structure": "a calculated one from the Alexandria database"}, "values": {"filled_shells": {"Y 4d": {"electrons_per_atom": 2.1, "centre_eV": -2.33, "lower_mark_eV": -6.3, "upper_mark_eV": -0.4}, "Cu 3d": {"electrons_per_atom": 9.7, "centre_eV": -3.82, "lower_mark_eV": -4.4, "upper_mark_eV": -3.1}, "In 5s": {"electrons_per_atom": 1.1, "centre_eV": -5.88, "lower_mark_eV": -9.2, "upper_mark_eV": -1.7}, "In 5p": {"electrons_per_atom": 2.1, "centre_eV": -3.61, "lower_mark_eV": -7.9, "upper_mark_eV": -0.9}}, "states_at_the_fermi_level_per_eV_per_atom": 0.36, "mean_states_per_eV_per_atom_in_ranges_from_the_fermi_level": {"−1.5 to 0 eV": 0.33, "−0.3 to 0 eV": 0.34, "0 to 0.3 eV": 0.39, "0 to 1.5 eV": 0.48}, "shares_at_the_fermi_level_percent": {"In 5p": 41, "Y 4d": 31, "In 5s": 18, "Cu 3d": 4, "the rest": 6}, "states_at_the_fermi_level_per_eV_per_atom_of_its_element": {"Y 4d": 0.66, "Cu 3d": 0.082, "In 5s": 0.099, "In 5p": 0.22}}, "ground_state": {"method": "r²SCAN", "program": "our DFT code", "energy_above_hull_meV_per_atom": 60, "magnetic_order": "none"}, "notes_on_the_results": {"notes": ["Within 1.5 eV of the Fermi level the density of states, per eV and atom and averaged over about 0.1 eV, is highest (0.67) at +1.45 eV. Within 1.5 eV of the Fermi level it is lowest (0.30) at −0.45 eV."]}, "run_times": {"this_property": ["Our DFT code, r²SCAN single point with density of states (12 atoms, 405 k-points, 2,304-point k-mesh for the density of states): 60 s on 16 vCPUs (AMD EPYC)."]}}